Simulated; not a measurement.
{"formula": "CeMgSbN", "space_group": "P4/nmm", "property": "spin–orbit splittings at the band edges", "method": {"name": "r²SCAN with spin–orbit coupling", "program": "dft", "known_error": "In our tests on 11 semiconductors with no atom heavier than tellurium, r²SCAN's split-off energies were typically 5% under the measured ones (in Carrier and Wei, arXiv:cond-mat/0403409), while its gaps are usually too narrow, and its spin splittings have had only one test against measurement (Sakano et al., arXiv:1205.3005)."}, "notes": ["The bands, and so the gap, were made self-consistent with spin–orbit coupling, with no atom moved.", "The crystal has an inversion, which with time reversal keeps every level twofold, so no band's spins are split.", "The remaining notes are on the crystal's structure and ground state.", "The ground state's two gaps alone don't show whether spin–orbit coupling has inverted the bands.", "With spin–orbit coupling a gap in r²SCAN is usually too narrow, unless the bands are inverted, so it needn't be nearer the real one than the gap without."], "caution": "Some of these results are doubtful; see the notes after them.", "values": {"r²SCAN_gap_without_the_coupling_eV": 0.33, "r²SCAN_gap_with_the_coupling_eV": 0.15, "valence_top_at": "Γ", "conduction_bottom_at": "Γ", "valence_spin_splitting_meV": 0, "valence_spin_splitting_coefficient_α_eV_Å": 0, "conduction_spin_splitting_meV": 0, "conduction_spin_splitting_coefficient_α_eV_Å": 0}, "structure": {"origin_choice": 2, "cell": {"a": 4.228, "c": 9.62}, "sites": [["Ce", "2c", 0.25, 0.25, 0.3962], ["Mg", "2a", 0.75, 0.25, 0], ["Sb", "2c", 0.25, 0.25, 0.805], ["N", "2b", 0.75, 0.25, 0.5]], "relaxed_in": "r²SCAN", "starting_structure": "a calculated one, made by putting other elements into a structure from the Materials Project or the Crystallography Open Database and relaxing it with the learned potential PET-OMat"}, "ground_state": {"method": "r²SCAN", "program": "dft", "energy_above_hull_meV_per_atom": 46, "magnetic_order": "none"}, "notes_on_the_results": {"notes": ["In so narrow a gap the coupling may have inverted the bands, which this calculation doesn't check.", "Without the coupling, the valence edge at Γ has three levels within 374 meV. With it, the second pair of levels there lies 212 meV lower than the first, and the third 671 meV lower. The closest fit to one threefold level has a split-off energy of 457 meV. That doesn't count as a value, since levels so far apart may be unrelated, and fit by chance.", "Without the coupling, the conduction edge isn't a threefold level that lies clear of the other bands, so it gets no split-off energy.", "The remaining notes are on the crystal's structure and ground state.", "In r²SCAN, a gap as narrow as this crystal's is often half the real one, or less."]}, "run_times": {"this_property": ["r²SCAN+SOC single point with band energies (8 atoms, 100 k-points, with a search for the band edges over many further k-points): 7 s on 16 vCPUs (AMD EPYC)."]}}